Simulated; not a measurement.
{"formula": "Ni2PtZn4", "space_group": "I4/mmm", "property": "Bader charges", "method": {"name": "r²SCAN, with Bader's analysis of the density", "program": "our DFT code", "known_error": "In our tests on over 100 crystals, our DFT code's and VASP's mean charges of an element differed by 0.01 e in the median, and by about 0.3 e at most, in perchlorates, where our DFT code's match a calculation with all the electrons."}, "notes": ["A Bader charge is not an oxidation state: in a salt it's usually smaller, and in an alloy it also counts how the atoms share the space.", "Our own script averages the atoms' charges, and gives any maximum of the density on a bond between two like atoms of a non-metal or metalloid to those atoms.", "Electrons between the atoms, as in an electride, count as an atom's unless the density has a maximum there.", "The values leave out spin–orbit coupling."], "values": {"mean_charges_e": {"Ni": -0.18, "Pt": -1.07, "Zn": 0.36}, "mean_basin_volumes_Å3": {"Ni": 13.5, "Pt": 19.0, "Zn": 12.9}}, "structure": {"cell": {"a": 5.534, "c": 6.373}, "sites": [["Ni", "4c", 0, 0.5, 0], ["Pt", "2a", 0, 0, 0], ["Zn", "8f", 0.25, 0.25, 0.25]], "relaxed_in": "r²SCAN", "starting_structure": "a calculated one from the Alexandria database"}, "ground_state": {"method": "r²SCAN", "program": "our DFT code", "energy_above_hull_meV_per_atom": 73, "magnetic_order": "none"}, "run_times": {"this_property": ["Our DFT code, r²SCAN single point with Bader charges (7 atoms, 10×10×10 k-mesh): 19 s on 4 vCPUs (AMD EPYC)."]}}